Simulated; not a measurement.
{"formula": "Na3Tm3ZrS8", "space_group": "R-3m", "property": "band gap", "method": {"name": "HSE06, without phonons or spin–orbit coupling", "program": "our DFT code", "known_error": "In our tests on six semiconductors with 4f electrons in the core, HSE06's gap was narrower than the measured one, mostly an edge of absorption, by 0.35 eV on average and by up to 0.6."}, "notes": ["Real 4f levels can lie within the gap, and absorb light below it.", "The remaining notes are on the crystal's structure and ground state.", "Tm is calculated as trivalent, with its 4f electrons held in the core, so their moment and levels are left out. Its PAW file is pslibrary's, regenerated with an added f projector that was set by agreement with VASP.", "Tm's empty 4f level may really lie below the conduction band, and narrow the gap."], "structure": {"cell": {"a": 7.737, "c": 19.967}, "sites": [["Na", "9d", 0.5, 0, 0.5], ["Tm", "9e", 0.5, 0, 0], ["Zr", "3a", 0, 0, 0], ["S", "6c", 0, 0, 0.2583], ["S", "18h", 0.1605, 0.8395, 0.0726]], "relaxed_in": "r²SCAN", "starting_structure": "a calculated one from the Alexandria database"}, "values": {"band_gap_eV": 2.75, "gap_type": "direct", "valence_top_at": "Γ", "conduction_bottom_at": "Γ", "least_direct_gap_eV": 2.75}, "ground_state": {"method": "r²SCAN", "program": "our DFT code", "energy_above_hull_meV_per_atom": 0, "band_gap_eV": 2.2, "magnetic_order_without_4f_moments": "none"}, "run_times": {"this_property": ["Our DFT code, HSE06 single point with band energies (15 atoms, 3×3×3 k-mesh, bands at 3 k-points): 64 s on 16 vCPUs (Intel Xeon)."]}}